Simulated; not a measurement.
{"subject": "a clean grain boundary", "material": "HfO2 (monoclinic)", "boundary": "(110) twin boundary", "method": "Plane-wave PAW DFT in our DFT code, at 0 K, without vibrations or spin–orbit coupling. The cell is a periodic bicrystal of 108 atoms, with two equivalent boundaries about 16 Å apart. r²SCAN relaxed its atoms (to 0.01 eV/Å, from a shaken start in place of the program's test for saddles) and its third vector, with the other two held at r²SCAN's bulk lattice. The boundary's energy is the bicrystal's excess over the perfect crystal, on the same k-points in the plane. The work of separation is the energy to part one boundary into two faces in 2 times its repeat, so it has no plastic work and no larger reconstruction. The faces are as the cut leaves them, and may keep part of the boundary. r²SCAN relaxed the faces on a coarser mesh, and their energy is on one as fine as the bicrystal's. The values in HSE06 and PBEsol are single points on r²SCAN's structures, scaled evenly to each method's own bulk volume. The bicrystal's mesh has 11 k-points (7 in HSE06), a Gaussian smearing of 0.01 eV is extrapolated to none, and the smooth cutoff's middle is 540 eV in r²SCAN, 510 eV in HSE06 and 510 eV in PBEsol. The search for lower electronic states was on for these energies.", "search": "Potentials only proposed the structures. 1,166 trials, many with annealing, varied the grains' slide and the boundary's number of atoms, in repeats of up to 3 coincidence cells, at the crystal's own composition. Most ran on the learned potential NEP89, and the learned potential PET-MAD ranked the best. The first two searches, which were independent, ended on the same energy. r²SCAN relaxed 4 candidates, and this is the lowest that ended soundly, or the simplest within 0.003 J/m² plus 0.7% of it. The cut is the weakest that the potential found among 91 flat and wavy ones, with the two weakest compared in r²SCAN.", "lab_check": "Too few measurements could be compared to pass or fail our energies of oxides' boundaries. The mean error of r²SCAN was 0.83 J/m² for 2 loosely measured polycrystals, MgO and Al₂O₃ (45% of their size). Two or three ordered boundaries stood for each.", "our_tests": "These are of samples from all our crystals. Of 62 boundaries searched again, about three times as long and from other seeds, 4 fell by 3 to 5% in energy and no other by over 1%. In 30, grains 1.7 times as thick changed the energy by 1.3% on average (at most 6.5%), and the excess volume by 0.03 Å (10% of its mean). Relaxing 13 again, with no symmetry and the program's own tolerances and test for saddles, left 12 within 0.5%, while one grain of the other transformed. On six, VASP's r²SCAN was within 3% of our DFT code's in the work of separation, and in the energy within 4%, or 0.003 J/m² for a twin of 0.02.", "doubts": ["Its work of separation is an upper bound, as a larger repeat or a further search may find a weaker cut.", "Some of these results are doubtful; see the notes after them."], "geometry": {"relation": "The upper grain is the lower one turned by 180° about the boundary's normal.", "disorientation_deg": 92, "lower_grain's_directions": {"x": "[001]"}, "r²SCAN_lattice_constants_A": [5.113, 5.182, 5.295], "r²SCAN_beta_deg": 99.5, "space_group": "P2₁/c", "in_series": ["twins by 180° about the boundary's normal"]}, "boundary_energy_J_m2": {"r²SCAN": 0.547, "HSE06": 0.519, "PBEsol": 0.55}, "work_of_separation_J_m2": {"r²SCAN": 2.78, "HSE06": 2.55, "PBEsol": 2.56}, "agreement": "The methods agree on the sign of the boundary's energy, and span 6% of r²SCAN's value. The methods agree on the sign of the work of separation, and span 8% of r²SCAN's value.", "r²SCAN_plain_faces": {"about": "r²SCAN relaxed the perfect crystal's slab, 14 Å thick or more and in its smallest repeat, at the flat cut on this plane that the potential found weakest. Where the grains' planes differ, it's the mean of their two slabs. Those faces may be polar, and then lie far above the reconstructed ones that a real crystal would have. The work to those faces is the work of that cleaving less the boundary's energy.", "work_of_cleaving_the_perfect_crystal_J_m2": 3.22, "work_of_separation_to_those_faces_J_m2": 2.67}, "r²SCAN_form": {"about": "A bond joins unlike atoms within 2.81 Å, so any between like atoms go uncounted. An atom is disturbed if its nearest shells, of twelve or more atoms, lie, as a root mean square, over a tenth of the shortest bond from their places in either grain. A hole's radius is the distance from its middle to the nearest nucleus. Counts are for one boundary.", "excess_volume_A3_per_A2": 0.09, "repeat_in_coincidence_cells": 1, "repeat's_area_A2": 38.3, "the_boundary's_plane_is": "a glide plane", "disturbed_atoms_per_nm2": 57.5, "net_bonds_missing_per_nm2": 5.2, "bonds_cut_in_separation_per_nm2": 18.3, "shortest_distances_A": {"bicrystal": {"Hf–Hf": 3.28, "Hf–O": 2.0, "O–O": 2.49}, "bulk": {"Hf–Hf": 3.31, "Hf–O": 2.04, "O–O": 2.53}}, "roomiest_hole's_radius_A": {"bicrystal": 2.13, "bulk": 2.03}}, "r²SCAN_sites": {"about": "The 12 most disturbed of the boundary's unlike sites, and then the bulk's. The bulk's charges and moments are each element's mean.", "columns": ["element", "height_over_the_boundary_A", "in_each_repeat", "bonds", "shortest_bond_A", "mean_bond_A", "voronoi_volume_A3", "bader_charge_e"], "rows": [["O", 0.01, 2, 3, 2.08, 2.12, 13.4, -1.36], ["O", 0.35, 2, 3, 2.0, 2.09, 12.8, -1.35], ["Hf", 0.08, 2, 6, 2.0, 2.1, 9.6, 2.71], ["O", 2.08, 2, 3, 2.04, 2.11, 13.7, -1.37], ["O", 1.88, 2, 3, 2.03, 2.05, 13.2, -1.34], ["O", 1.72, 2, 4, 2.11, 2.19, 12.2, -1.38], ["O", 1.74, 2, 4, 2.05, 2.17, 11.6, -1.37], ["Hf", 1.82, 2, 7, 2.08, 2.14, 9.3, 2.74], ["O", 3.23, 2, 3, 2.02, 2.07, 12.8, -1.34], ["Hf", 2.05, 2, 7, 2.04, 2.15, 9.3, 2.74], ["O", 3.66, 2, 3, 2.05, 2.1, 13.4, -1.34], ["Hf", 3.62, 2, 7, 2.03, 2.15, 9.2, 2.73], ["Hf", "bulk", null, 7, 2.04, 2.15, 9.2, 2.73], ["O", "bulk", null, 4, 2.14, 2.2, 12.2, -1.36], ["O", "bulk", null, 3, 2.04, 2.08, 13.2, -1.36]]}, "band_edges_eV": {"about": "The bicrystal's levels are of its sampled k-points alone, which can miss their extremes by tenths of an eV, and a level within about 0.05 eV of an edge can't be told from it. The grains' edges are the perfect crystal's, aligned by the potentials at the atoms in their middles, and where the grains differ, the edge nearer to midgap is taken, and their offset alone narrows the cell's gap. A level beyond its edge, or a gap wider than the crystal's, comes from that sampling or the thin grains, and means only that no level was found in the gap there.", "r²SCAN": {"gap": 4.78, "the_perfect_crystal's_gap": 4.59, "highest_filled_level_over_the_valence_edge": 0.05, "lowest_empty_level_over_the_conduction_edge": 0.24}, "HSE06": {"gap": 5.87, "the_perfect_crystal's_gap": 5.72, "highest_filled_level_over_the_valence_edge": 0.05, "lowest_empty_level_over_the_conduction_edge": 0.2}, "PBEsol": {"gap": 4.22, "the_perfect_crystal's_gap": 3.97, "highest_filled_level_over_the_valence_edge": 0.04, "lowest_empty_level_over_the_conduction_edge": 0.29}}, "r²SCAN_other_forms": [{"repeat_in_coincidence_cells": 1, "boundary_energy_J_m2": 0.621, "excess_volume_A3_per_A2": -0.04}], "r²SCAN_structure": {"about": "The relaxed bicrystal, in Cartesian Å. One boundary lies at z = 16.35, and the other at about 0.", "cell": [[5.295, 0.0, 0.0], [-0.841, 7.231, 0.0], [0.0, 0.0, 32.705]], "atoms": ["O 3.87 0.85 0.01", "Hf 1.39 6.67 0.08", "O 1.18 1.12 0.35", "O -0.11 6.23 1.72", "O 2.53 6.29 1.74", "Hf 4.88 0.77 1.82", "O 2.33 3.21 1.88", "Hf 3.92 4.56 2.05", "O -0.29 2.84 2.08", "O 1.18 1.02 3.23", "Hf 1.32 6.50 3.45", "Hf 1.29 3.03 3.62", "O 3.86 0.57 3.66", "O 0.08 4.76 3.80", "O 2.74 4.75 3.84", "O 2.56 2.62 5.27", "O -0.09 2.57 5.30", "O 1.41 6.86 5.45", "Hf 4.00 4.33 5.52", "Hf 3.95 0.89 5.68", "O 4.05 6.35 5.94", "O 0.42 4.58 6.76", "Hf 1.35 2.80 7.03", "Hf 0.45 6.59 7.23", "O 3.07 4.03 7.31", "O 0.08 1.12 7.43", "O 2.73 1.08 7.47", "O 1.72 6.15 8.88", "O 4.37 6.11 8.92", "O 1.38 3.20 9.05", "Hf 4.00 0.64 9.12", "Hf 3.10 4.44 9.32", "O 4.03 2.65 9.59", "O 0.40 0.89 10.41", "Hf 0.51 6.34 10.67", "Hf 0.46 2.90 10.84", "O 3.04 0.37 10.90", "O 4.54 4.66 11.05", "O 1.90 4.61 11.09", "O 1.71 2.48 12.51", "O 4.38 2.47 12.55", "O 0.59 6.66 12.70", "Hf 3.16 4.20 12.74", "Hf 3.13 0.73 12.90", "O 3.27 6.21 13.12", "O 4.74 4.39 14.27", "Hf 0.53 2.67 14.31", "O 2.12 4.02 14.47", "Hf -0.42 6.47 14.53", "O 1.92 0.94 14.61", "O 4.56 1.00 14.64", "O 3.27 6.11 16.00", "Hf 3.07 0.56 16.27", "O 0.58 6.38 16.34", "O 1.00 2.77 16.36", "Hf 2.64 4.18 16.43", "O 3.69 2.49 16.71", "O 4.14 4.62 18.07", "O 1.50 4.55 18.09", "Hf 0.00 2.85 18.18", "O 2.54 0.41 18.23", "Hf 0.11 6.28 18.40", "O 5.16 0.78 18.43", "O 3.69 2.59 19.59", "Hf 2.71 4.35 19.81", "Hf 3.58 0.58 19.97", "O 1.01 3.05 20.01", "O 3.96 6.08 20.16", "O 1.29 6.10 20.19", "O 2.32 1.00 21.62", "O 4.97 1.05 21.65", "O 2.62 3.98 21.81", "Hf 0.03 6.51 21.87", "Hf 0.93 2.72 22.03", "O -0.02 4.50 22.30", "O 3.61 6.26 23.11", "Hf 3.52 0.82 23.39", "Hf 3.58 4.26 23.58", "O 0.96 6.82 23.66", "O 4.79 2.49 23.78", "O 2.15 2.54 23.82", "O 2.31 4.69 25.23", "O -0.34 4.74 25.28", "O 3.49 0.42 25.40", "Hf 0.88 2.97 25.48", "Hf 0.93 6.41 25.67", "O 0.84 0.97 25.94", "O 4.47 2.73 26.76", "Hf 3.52 4.51 27.02", "Hf 4.42 0.72 27.19", "O 1.83 3.25 27.25", "O -0.51 6.18 27.41", "O 2.14 6.23 27.44", "O 3.16 1.13 28.86", "O 0.50 1.15 28.90", "O 3.44 4.18 29.05", "Hf 0.87 6.65 29.09", "Hf 1.74 2.89 29.25", "O 0.76 4.64 29.47", "O -0.71 6.46 30.62", "Hf 4.34 0.95 30.66", "O 1.91 6.83 30.82", "Hf 4.45 4.38 30.88", "O 2.95 2.68 30.96", "O 0.32 2.62 30.99", "O 0.76 4.74 32.35", "Hf 1.81 3.05 32.62", "O 3.45 4.46 32.70"]}, "notes_on_the_results": {"doubts": ["A lower candidate was set aside, since its grains had distorted to their middles or its relaxation hadn't ended."]}, "run_times": ["search for the boundary's low forms, on the learned potential NEP89 (in LAMMPS) and the learned potential PET-MAD, 2 runs: 1,368 to 1,583 s each on 16 vCPUs (AMD EPYC).", "r²SCAN relaxation of the bulk, in our DFT code (12 atoms): 27 s on 16 vCPUs (AMD EPYC).", "r²SCAN relaxation of one form of the boundary, with single points of it and of the perfect crystal, in our DFT code, 4 runs (108 to 120 atoms): 93 to 147 s each on 16 vCPUs (AMD EPYC).", "choice of the supercell (324 atoms): 3 s on 16 vCPUs (AMD EPYC).", "r²SCAN relaxation of the boundary's supercell, in our DFT code, 2 runs (324 atoms): 56 to 120 s each on 16 vCPUs (AMD EPYC).", "search for the weakest cut, on the learned potential PET-MAD, 2 runs (108 to 216 atoms): 195 to 239 s each on 16 vCPUs (AMD EPYC).", "r²SCAN relaxation and single point of the cleaved cell, in our DFT code, 2 runs (48 to 108 atoms): 200 to 404 s each on 16 vCPUs (AMD EPYC, Intel Xeon).", "r²SCAN relaxation and single point of the cleaved cell, in our DFT code, 4 runs (216 to 432 atoms): 50 to 110 s each on one H100.", "r²SCAN single points of the bicrystal and the perfect crystal, in our DFT code, 2 runs (108 atoms): 221 to 261 s each on 16 vCPUs (AMD EPYC).", "HSE06 relaxation of the bulk, in our DFT code (12 atoms): 187 s on 16 vCPUs (AMD EPYC).", "HSE06 single points of the bicrystal and the perfect crystal, in our DFT code (108 atoms): 93 s on one H100.", "HSE06 single point of the cleaved cell, in our DFT code (216 atoms): 173 s on one H100.", "PBEsol relaxation of the bulk, in our DFT code (12 atoms): 27 s on 16 vCPUs (AMD EPYC).", "PBEsol single points of the bicrystal and the perfect crystal, in our DFT code (108 atoms): 97 s on 16 vCPUs (AMD EPYC).", "PBEsol single point of the cleaved cell, in our DFT code (216 atoms): 22 s on one H100.", "search for the perfect crystal's weakest flat cut, on the learned potential PET-MAD (48 atoms): 100 s on 8 vCPUs (AMD EPYC).", "search for the weakest cut, on the learned potential PET-MAD (432 atoms): 569 s on 32 vCPUs (Intel Xeon)."]}